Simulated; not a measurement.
{"material": "amorphous Al₁O₁.₂₉N₀.₁₄ on 4H-SiC", "family": "amorphous insulators on GaN and silicon carbide", "design": {"channel": "4H-SiC", "host": "Al", "guest": "Al", "share": 0.2, "nitrogen": 0.1}, "what": "one periodic stack of amorphous Al₁O₁.₂₉N₀.₁₄ and 4H-SiC(0001), with two interfaces", "formula": "Al48C120H24N8O72Si120", "method": "Quenched from the melt with the learned potential PET-MAD, and partly relaxed in r²SCAN with the channel's inner planes held. The barriers use this stack's line-up, HSE06 edges for the channel, and dielectric-dependent PBE0 edges for the vibrating glass. The channel is two mirrored halves, whose backs are capped with hydrogen and face each other across a gap.", "check_against_measurements": {"summary": "Barriers for holes were compared with 18 photoemission values from three groups, mostly of simple oxides on GaN. A change of insulator within one group's values was 0.63 eV off, against 1.03 eV for predicting no change, but among the metal oxides alone it was hardly better than predicting no change. Barriers for electrons failed the same check (1.6 eV off, no better than no change), and oxynitrides, the interface's own dipole and the other properties are unchecked.", "properties": {"barrier for holes": {"bar": "missed, with an error in a change of 0.63 eV, where 0.5 was allowed and predicting no change gives 1.03", "least_change_taken_as_resolved": "0.65 eV"}}, "failed": {"barrier for electrons": "an error in a change of 1.63 eV, against a bar of 0.50 and 1.60 for predicting no change"}}, "known_limit": "Against 12 measured cases on GaN and SiC, ten of this method's conduction edges were within about 0.8 eV, as often high as low. MgO's was about 3 eV too low, and that of an oxide of Al and Ti 1.5 eV too high. So a change in the barrier for electrons between insulators was no better than predicting none.", "caveats": ["By our own rule, a cell is partly crystallised if its cations' strongest Bragg peak is over half a perfect crystal's. Glassy ones have 0.15 to 0.4 of it, and some lie between.", "The hybrid's gaps of these glasses can miss those of real films by about 2 eV either way. Silica's is 9.9 eV against a measured 8.9 (Afanas'ev and Stesmans, 2000), and MgO's barriers on GaN are 2.3 eV for holes and 0.1 for electrons, against a measured 1.2 and 2.8 (Supardan and colleagues, 2019)."], "against_photoemission": "This very pair wasn't compared. In the check's Al₂O₃ on 4H-SiC, the insulator's conduction edge over the channel's valence edge is 0.82 eV below one group's measured value, and the barrier for holes is 0.71 eV above one group's measured value. Nitrogen moves the valence edge, and this design may miss by another amount.", "quench_ps": 13.8, "partly_crystallised": false, "strongest_bragg_peak_of_the_cations": 0.267, "barriers_ev": {"electrons": 1.375, "holes": 1.967}, "r2scan_gap_at_one_k_point_ev": 1.657, "largest_force_left_ev_angstrom": 0.11, "structure_from_learned_potential": {"lattice_angstrom": [[9.228, 5.328, 0.0], [-9.228, 5.328, 0.0], [0.0, 0.0, 44.891]], "sites_fractional": [["Si", 0.0028, 0.5032, 0.6101], ["Si", 0.1646, 0.8337, 0.6105], ["Si", 0.9925, 0.9994, 0.6131], ["Si", 0.1715, 0.3438, 0.6129], ["Si", 0.3338, 0.6713, 0.6117], ["Si", 0.3327, 0.1684, 0.6031], ["Si", 0.4977, 0.5044, 0.6104], ["Si", 0.6633, 0.833, 0.6095], ["Si", 0.5081, 0.0021, 0.6111], ["Si", 0.6666, 0.3346, 0.6085], ["Si", 0.8297, 0.6654, 0.611], ["Si", 0.8358, 0.1716, 0.6106], ["C", 0.1669, 0.6693, 0.596], ["C", 0.3363, 0.0022, 0.5977], ["C", 0.1648, 0.1692, 0.599], ["C", 0.3342, 0.5042, 0.5967], ["C", 0.4979, 0.835, 0.5957], ["C", 0.4992, 0.337, 0.596], ["C", 0.6649, 0.666, 0.5959], ["C", 0.8321, 0.0022, 0.5965], ["C", 0.6679, 0.1695, 0.5958], ["C", 0.8343, 0.5009, 0.5963], ["C", 0.9977, 0.8357, 0.5979], ["C", 0.004, 0.3367, 0.5968], ["Si", 0.1666, 0.6666, 0.5544], ["Si", 0.334, 0.9995, 0.554], ["Si", 0.1653, 0.1671, 0.5545], ["Si", 0.3334, 0.5014, 0.5547], ["Si", 0.4994, 0.8335, 0.5543], ["Si", 0.5003, 0.3347, 0.5533], ["Si", 0.6661, 0.6667, 0.5543], ["Si", 0.833, 0.0001, 0.5547], ["Si", 0.6673, 0.1667, 0.5541], ["Si", 0.8342, 0.5003, 0.5543], ["Si", 0.9986, 0.8334, 0.5551], ["Si", 0.0011, 0.3342, 0.5547], ["C", 0.1667, 0.5, 0.5405], ["C", 0.3333, 0.8333, 0.5405], ["C", 0.1667, 1.0, 0.5405], ["C", 0.3333, 0.3333, 0.5405], ["C", 0.5, 0.6667, 0.5405], ["C", 0.5, 0.1667, 0.5405], ["C", 0.6667, 0.5, 0.5405], ["C", 0.8333, 0.8333, 0.5405], ["C", 0.6667, 1.0, 0.5405], ["C", 0.8333, 0.3333, 0.5405], ["C", 0.0, 0.6667, 0.5405], ["C", 0.0, 0.1667, 0.5405], ["Si", 0.1667, 0.5, 0.4983], ["Si", 0.3333, 0.8333, 0.4983], ["Si", 0.1667, 1.0, 0.4983], ["Si", 0.3333, 0.3333, 0.4983], ["Si", 0.5, 0.6667, 0.4983], ["Si", 0.5, 0.1667, 0.4983], ["Si", 0.6667, 0.5, 0.4983], ["Si", 0.8333, 0.8333, 0.4983], ["Si", 0.6667, 1.0, 0.4983], ["Si", 0.8333, 0.3333, 0.4983], ["Si", 0.0, 0.6667, 0.4983], ["Si", 0.0, 0.1667, 0.4983], ["C", 0.1667, 0.6667, 0.4842], ["C", 0.3333, 0.0, 0.4842], ["C", 0.1667, 0.1667, 0.4842], ["C", 0.3333, 0.5, 0.4842], ["C", 0.5, 0.8333, 0.4842], ["C", 0.5, 0.3333, 0.4842], ["C", 0.6667, 0.6667, 0.4842], ["C", 0.8333, 0.0, 0.4842], ["C", 0.6667, 0.1667, 0.4842], ["C", 0.8333, 0.5, 0.4842], ["C", 0.0, 0.8333, 0.4842], ["C", 0.0, 0.3333, 0.4842], ["Si", 0.1667, 0.6667, 0.4422], ["Si", 0.3333, 0.0, 0.4422], ["Si", 0.1667, 0.1667, 0.4422], ["Si", 0.3333, 0.5, 0.4422], ["Si", 0.5, 0.8333, 0.4422], ["Si", 0.5, 0.3333, 0.4422], ["Si", 0.6667, 0.6667, 0.4422], ["Si", 0.8333, 0.0, 0.4422], ["Si", 0.6667, 0.1667, 0.4422], ["Si", 0.8333, 0.5, 0.4422], ["Si", 0.0, 0.8333, 0.4422], ["Si", 0.0, 0.3333, 0.4422], ["C", 1.0, 0.5, 0.4283], ["C", 0.1667, 0.8333, 0.4283], ["C", 0.0, 0.0, 0.4283], ["C", 0.1667, 0.3333, 0.4283], ["C", 0.3333, 0.6667, 0.4283], ["C", 0.3333, 0.1667, 0.4283], ["C", 0.5, 0.5, 0.4283], ["C", 0.6667, 0.8333, 0.4283], ["C", 0.5, 1.0, 0.4283], ["C", 0.6667, 0.3333, 0.4283], ["C", 0.8333, 0.6667, 0.4283], ["C", 0.8333, 0.1667, 0.4283], ["Si", 1.0, 0.5, 0.3861], ["Si", 0.1667, 0.8333, 0.3861], ["Si", 0.0, 0.0, 0.3861], ["Si", 0.1667, 0.3333, 0.3861], ["Si", 0.3333, 0.6667, 0.3861], ["Si", 0.3333, 0.1667, 0.3861], ["Si", 0.5, 0.5, 0.3861], ["Si", 0.6667, 0.8333, 0.3861], ["Si", 0.5, 1.0, 0.3861], ["Si", 0.6667, 0.3333, 0.3861], ["Si", 0.8333, 0.6667, 0.3861], ["Si", 0.8333, 0.1667, 0.3861], ["C", 0.1667, 0.6667, 0.3721], ["C", 0.3333, 0.0, 0.3721], ["C", 0.1667, 0.1667, 0.3721], ["C", 0.3333, 0.5, 0.3721], ["C", 0.5, 0.8333, 0.3721], ["C", 0.5, 0.3333, 0.3721], ["C", 0.6667, 0.6667, 0.3721], ["C", 0.8333, 0.0, 0.3721], ["C", 0.6667, 0.1667, 0.3721], ["C", 0.8333, 0.5, 0.3721], ["C", 0.0, 0.8333, 0.3721], ["C", 0.0, 0.3333, 0.3721], ["H", 0.1667, 0.6667, 0.3482], ["H", 0.3333, 0.0, 0.3482], ["H", 0.1667, 0.1667, 0.3482], ["H", 0.3333, 0.5, 0.3482], ["H", 0.5, 0.8333, 0.3482], ["H", 0.5, 0.3333, 0.3482], ["H", 0.6667, 0.6667, 0.3482], ["H", 0.8333, 0.0, 0.3482], ["H", 0.6667, 0.1667, 0.3482], ["H", 0.8333, 0.5, 0.3482], ["H", 0.0, 0.8333, 0.3482], ["H", 0.0, 0.3333, 0.3482], ["Si", 0.9996, 0.5029, 0.9993], ["Si", 0.1665, 0.8344, 0.0003], ["Si", 0.0053, 0.0072, 0.9991], ["Si", 0.1671, 0.3377, 0.0012], ["Si", 0.3366, 0.6727, 0.0021], ["Si", 0.3363, 0.1678, 0.0001], ["Si", 0.4962, 0.4984, 0.9986], ["Si", 0.6734, 0.8387, 0.0004], ["Si", 0.5044, 0.0054, 0.0002], ["Si", 0.6667, 0.3398, 0.9967], ["Si", 0.8356, 0.6715, 0.9992], ["Si", 0.8336, 0.17, 0.0006], ["C", 0.1668, 0.6682, 0.0141], ["C", 0.3352, 0.001, 0.0138], ["C", 0.1706, 0.1707, 0.0139], ["C", 0.3348, 0.5036, 0.0141], ["C", 0.505, 0.8394, 0.0142], ["C", 0.5008, 0.3359, 0.013], ["C", 0.6648, 0.6658, 0.013], ["C", 0.8382, 0.0051, 0.0145], ["C", 0.6677, 0.1731, 0.0131], ["C", 0.8329, 0.5032, 0.013], ["C", 0.0014, 0.8382, 0.0138], ["C", 1.0, 0.337, 0.0144], ["Si", 0.166, 0.6666, 0.0562], ["Si", 0.3337, 0.0002, 0.056], ["Si", 0.1669, 0.1668, 0.056], ["Si", 0.3339, 0.5004, 0.0563], ["Si", 0.5013, 0.8348, 0.0563], ["Si", 0.5007, 0.3342, 0.0556], ["Si", 0.6661, 0.6659, 0.0556], ["Si", 0.8346, 0.0008, 0.0562], ["Si", 0.6669, 0.1683, 0.0557], ["Si", 0.8328, 0.5002, 0.0554], ["Si", 1.0, 0.8343, 0.0558], ["Si", 0.9997, 0.334, 0.0562], ["C", 0.1667, 0.5, 0.07], ["C", 0.3333, 0.8333, 0.07], ["C", 0.1667, 1.0, 0.07], ["C", 0.3333, 0.3333, 0.07], ["C", 0.5, 0.6667, 0.07], ["C", 0.5, 0.1667, 0.07], ["C", 0.6667, 0.5, 0.07], ["C", 0.8333, 0.8333, 0.07], ["C", 0.6667, 1.0, 0.07], ["C", 0.8333, 0.3333, 0.07], ["C", 0.0, 0.6667, 0.07], ["C", 0.0, 0.1667, 0.07], ["Si", 0.1667, 0.5, 0.1122], ["Si", 0.3333, 0.8333, 0.1122], ["Si", 0.1667, 1.0, 0.1122], ["Si", 0.3333, 0.3333, 0.1122], ["Si", 0.5, 0.6667, 0.1122], ["Si", 0.5, 0.1667, 0.1122], ["Si", 0.6667, 0.5, 0.1122], ["Si", 0.8333, 0.8333, 0.1122], ["Si", 0.6667, 1.0, 0.1122], ["Si", 0.8333, 0.3333, 0.1122], ["Si", 0.0, 0.6667, 0.1122], ["Si", 0.0, 0.1667, 0.1122], ["C", 0.1667, 0.6667, 0.1262], ["C", 0.3333, 0.0, 0.1262], ["C", 0.1667, 0.1667, 0.1262], ["C", 0.3333, 0.5, 0.1262], ["C", 0.5, 0.8333, 0.1262], ["C", 0.5, 0.3333, 0.1262], ["C", 0.6667, 0.6667, 0.1262], ["C", 0.8333, 0.0, 0.1262], ["C", 0.6667, 0.1667, 0.1262], ["C", 0.8333, 0.5, 0.1262], ["C", 0.0, 0.8333, 0.1262], ["C", 0.0, 0.3333, 0.1262], ["Si", 0.1667, 0.6667, 0.1683], ["Si", 0.3333, 0.0, 0.1683], ["Si", 0.1667, 0.1667, 0.1683], ["Si", 0.3333, 0.5, 0.1683], ["Si", 0.5, 0.8333, 0.1683], ["Si", 0.5, 0.3333, 0.1683], ["Si", 0.6667, 0.6667, 0.1683], ["Si", 0.8333, 0.0, 0.1683], ["Si", 0.6667, 0.1667, 0.1683], ["Si", 0.8333, 0.5, 0.1683], ["Si", 0.0, 0.8333, 0.1683], ["Si", 0.0, 0.3333, 0.1683], ["C", 1.0, 0.5, 0.1822], ["C", 0.1667, 0.8333, 0.1822], ["C", 0.0, 0.0, 0.1822], ["C", 0.1667, 0.3333, 0.1822], ["C", 0.3333, 0.6667, 0.1822], ["C", 0.3333, 0.1667, 0.1822], ["C", 0.5, 0.5, 0.1822], ["C", 0.6667, 0.8333, 0.1822], ["C", 0.5, 1.0, 0.1822], ["C", 0.6667, 0.3333, 0.1822], ["C", 0.8333, 0.6667, 0.1822], ["C", 0.8333, 0.1667, 0.1822], ["Si", 1.0, 0.5, 0.2244], ["Si", 0.1667, 0.8333, 0.2244], ["Si", 0.0, 0.0, 0.2244], ["Si", 0.1667, 0.3333, 0.2244], ["Si", 0.3333, 0.6667, 0.2244], ["Si", 0.3333, 0.1667, 0.2244], ["Si", 0.5, 0.5, 0.2244], ["Si", 0.6667, 0.8333, 0.2244], ["Si", 0.5, 1.0, 0.2244], ["Si", 0.6667, 0.3333, 0.2244], ["Si", 0.8333, 0.6667, 0.2244], ["Si", 0.8333, 0.1667, 0.2244], ["C", 0.1667, 0.6667, 0.2384], ["C", 0.3333, 0.0, 0.2384], ["C", 0.1667, 0.1667, 0.2384], ["C", 0.3333, 0.5, 0.2384], ["C", 0.5, 0.8333, 0.2384], ["C", 0.5, 0.3333, 0.2384], ["C", 0.6667, 0.6667, 0.2384], ["C", 0.8333, 0.0, 0.2384], ["C", 0.6667, 0.1667, 0.2384], ["C", 0.8333, 0.5, 0.2384], ["C", 0.0, 0.8333, 0.2384], ["C", 0.0, 0.3333, 0.2384], ["H", 0.1667, 0.6667, 0.2622], ["H", 0.3333, 0.0, 0.2622], ["H", 0.1667, 0.1667, 0.2622], ["H", 0.3333, 0.5, 0.2622], ["H", 0.5, 0.8333, 0.2622], ["H", 0.5, 0.3333, 0.2622], ["H", 0.6667, 0.6667, 0.2622], ["H", 0.8333, 0.0, 0.2622], ["H", 0.6667, 0.1667, 0.2622], ["H", 0.8333, 0.5, 0.2622], ["H", 0.0, 0.8333, 0.2622], ["H", 0.0, 0.3333, 0.2622], ["O", 0.9572, 0.601, 0.9117], ["Al", 0.5469, 0.1718, 0.7636], ["O", 0.472, 0.2527, 0.7391], ["Al", 0.4461, 0.7478, 0.7255], ["Al", 0.1596, 0.9223, 0.8751], ["Al", 0.5041, 0.7167, 0.834], ["Al", 0.7744, 0.9094, 0.7264], ["O", 0.6139, 0.1112, 0.8497], ["O", 0.2258, 0.7394, 0.7953], ["O", 0.1105, 0.7266, 0.6993], ["Al", 0.3046, 0.4448, 0.8287], ["O", 0.9831, 0.5529, 0.7534], ["O", 0.3574, 0.7392, 0.8517], ["O", 0.7469, 0.5146, 0.8596], ["O", 0.8455, 0.3364, 0.8059], ["Al", 0.922, 0.5757, 0.8712], ["Al", 0.9699, 0.3542, 0.6738], ["Al", 0.3711, 0.5583, 0.941], ["N", 0.1243, 0.0345, 0.8506], ["O", 0.3417, 0.1628, 0.9633], ["Al", 0.7012, 0.9918, 0.8516], ["N", 0.0103, 0.0203, 0.9589], ["O", 0.2649, 0.4922, 0.9107], ["Al", 0.9023, 0.2699, 0.8893], ["O", 0.4713, 0.6567, 0.6954], ["O", 0.6521, 0.4757, 0.701], ["O", 0.4572, 0.2655, 0.8534], ["O", 0.8399, 0.172, 0.9641], ["O", 0.7257, 0.9541, 0.6931], ["O", 0.5252, 0.2297, 0.8], ["Al", 0.3467, 0.5027, 0.6724], ["O", 0.9799, 0.0082, 0.6489], ["O", 0.9876, 0.2115, 0.6968], ["Al", 0.8394, 0.8396, 0.9461], ["Al", 0.8815, 0.0658, 0.6712], ["O", 0.3448, 0.9715, 0.8714], ["O", 0.9939, 0.5089, 0.9629], ["O", 0.0185, 0.2059, 0.811], ["O", 0.1528, 0.146, 0.7519], ["O", 0.6377, 0.0801, 0.7852], ["Al", 0.1099, 0.6044, 0.7263], ["Al", 0.6885, 0.9492, 0.7798], ["Al", 0.4821, 0.3403, 0.9334], ["O", 0.1877, 0.3244, 0.8586], ["Al", 0.1195, 0.7485, 0.9295], ["N", 0.6593, 0.3419, 0.9576], ["O", 0.5604, 0.1602, 0.6965], ["O", 0.6943, 0.8487, 0.9646], ["Al", 0.2041, 0.3241, 0.8982], ["Al", 0.1353, 0.2528, 0.7806], ["Al", 0.4945, 0.1447, 0.8743], ["O", 0.2882, 0.3545, 0.7066], ["O", 0.1223, 0.4874, 0.6987], ["O", 0.649, 0.8238, 0.6448], ["O", 0.1703, 0.8276, 0.6461], ["Al", 0.9715, 0.3328, 0.8316], ["N", 0.3342, 0.6739, 0.6502], ["N", 0.8385, 0.188, 0.6484], ["O", 0.1662, 0.8357, 0.9642], ["Al", 0.0729, 0.8922, 0.8227], ["Al", 0.1233, 0.3391, 0.7205], ["O", 0.9577, 0.4254, 0.8654], ["O", 0.4254, 0.8655, 0.6997], ["Al", 0.3551, 0.184, 0.8187], ["O", 0.2565, 0.0003, 0.8044], ["O", 0.8049, 0.8079, 0.909], ["O", 0.8432, 0.6884, 0.9629], ["Al", 0.1687, 0.6811, 0.6643], ["O", 0.2941, 0.3034, 0.8043], ["Al", 0.0438, 0.1429, 0.8465], ["Al", 0.4603, 0.8455, 0.9394], ["Al", 0.1904, 0.684, 0.8332], ["Al", 0.6724, 0.3368, 0.7149], ["O", 0.1174, 0.8706, 0.7511], ["O", 0.1411, 0.4967, 0.8208], ["O", 0.7935, 0.2894, 0.9155], ["O", 0.4663, 0.4777, 0.9609], ["O", 0.7283, 0.2956, 0.7495], ["O", 0.5168, 0.2164, 0.9102], ["Al", 0.6592, 0.4973, 0.6641], ["Al", 0.6199, 0.1612, 0.9337], ["O", 0.282, 0.6659, 0.7446], ["Al", 0.1886, 0.0647, 0.9388], ["O", 0.4119, 0.9903, 0.7508], ["O", 0.5526, 0.9877, 0.9088], ["O", 0.6487, 0.331, 0.6451], ["O", 0.516, 0.0057, 0.9627], ["Al", 0.0008, 0.9519, 0.7603], ["O", 0.5528, 0.5004, 0.9031], ["O", 0.1309, 0.9138, 0.9136], ["O", 0.4933, 0.4904, 0.648], ["O", 0.279, 0.2312, 0.9167], ["O", 0.018, 0.2293, 0.9107], ["O", 0.806, 0.6404, 0.6464], ["O", 0.856, 0.0082, 0.7601], ["O", 0.3513, 0.6828, 0.9656], ["Al", 0.0003, 0.1909, 0.9489], ["O", 0.9304, 0.8871, 0.7209], ["O", 0.9563, 0.8803, 0.7958], ["O", 0.2526, 0.0393, 0.7043], ["N", 0.0713, 0.7446, 0.8508], ["O", 0.1873, 0.3671, 0.649], ["O", 0.5058, 0.7213, 0.9231], ["O", 0.1592, 0.3367, 0.9648], ["Al", 0.4038, 0.8498, 0.8849], ["O", 0.5357, 0.0102, 0.6473], ["Al", 0.663, 0.2015, 0.8146], ["Al", 0.518, 0.8236, 0.6694], ["Al", 0.5671, 0.4541, 0.8653], ["Al", 0.259, 0.8937, 0.7744], ["O", 0.2902, 0.7767, 0.9166], ["Al", 0.6265, 0.7073, 0.8996], ["Al", 0.0868, 0.8718, 0.7122], ["O", 0.387, 0.6031, 0.8022], ["O", 0.6485, 0.8811, 0.8167], ["Al", 0.8456, 0.4528, 0.9383], ["O", 0.4813, 0.5421, 0.8467], ["O", 0.8137, 0.342, 0.6904], ["O", 0.6034, 0.8292, 0.7478], ["Al", 0.4069, 0.0141, 0.7108], ["Al", 0.6764, 0.1921, 0.6659], ["N", 0.8776, 0.1478, 0.8577], ["Al", 0.229, 0.5777, 0.7811], ["Al", 0.9034, 0.3792, 0.7668], ["O", 0.0202, 0.5125, 0.6472], ["N", 0.0975, 0.3817, 0.7605], ["Al", 0.3046, 0.2112, 0.7243], ["O", 0.6081, 0.816, 0.869]]}, "structure_after_r2scan": {"lattice_angstrom": [[9.228, 5.328, 0.0], [-9.228, 5.328, 0.0], [0.0, 0.0, 44.891]], "sites_fractional": [["Si", 0.0006, 0.4985, 0.6104], ["Si", 0.1629, 0.8297, 0.611], ["Si", 0.9909, 0.9959, 0.6131], ["Si", 0.1703, 0.3388, 0.6128], ["Si", 0.3325, 0.6668, 0.6117], ["Si", 0.3313, 0.1649, 0.6035], ["Si", 0.497, 0.5003, 0.6104], ["Si", 0.6621, 0.8298, 0.6096], ["Si", 0.5058, 0.9985, 0.6111], ["Si", 0.6646, 0.3306, 0.6087], ["Si", 0.8277, 0.6614, 0.6117], ["Si", 0.8335, 0.1674, 0.6108], ["C", 0.1653, 0.6655, 0.5962], ["C", 0.3342, 0.9985, 0.5977], ["C", 0.1631, 0.1654, 0.5987], ["C", 0.3333, 0.5006, 0.5966], ["C", 0.4966, 0.8316, 0.5958], ["C", 0.4981, 0.3336, 0.5959], ["C", 0.6644, 0.6636, 0.5962], ["C", 0.8305, 0.9989, 0.5965], ["C", 0.6663, 0.1663, 0.5958], ["C", 0.8329, 0.4977, 0.5966], ["C", 0.9964, 0.832, 0.5983], ["C", 0.0022, 0.3328, 0.597], ["Si", 0.1662, 0.6659, 0.5546], ["Si", 0.3337, 0.9991, 0.5541], ["Si", 0.1651, 0.1665, 0.5545], ["Si", 0.3334, 0.5009, 0.5547], ["Si", 0.4993, 0.8329, 0.5544], ["Si", 0.5, 0.334, 0.5534], ["Si", 0.6661, 0.6662, 0.5545], ["Si", 0.8326, 0.9995, 0.5548], ["Si", 0.6672, 0.1663, 0.5542], ["Si", 0.8341, 0.4998, 0.5546], ["Si", 0.9982, 0.8324, 0.5554], ["Si", 0.0008, 0.3337, 0.5549], ["C", 0.1667, 0.5, 0.5405], ["C", 0.3333, 0.8333, 0.5405], ["C", 0.1667, 1.0, 0.5405], ["C", 0.3333, 0.3333, 0.5405], ["C", 0.5, 0.6667, 0.5405], ["C", 0.5, 0.1667, 0.5405], ["C", 0.6667, 0.5, 0.5405], ["C", 0.8333, 0.8333, 0.5405], ["C", 0.6667, 1.0, 0.5405], ["C", 0.8333, 0.3333, 0.5405], ["C", 0.0, 0.6667, 0.5405], ["C", 0.0, 0.1667, 0.5405], ["Si", 0.1667, 0.5, 0.4983], ["Si", 0.3333, 0.8333, 0.4983], ["Si", 0.1667, 1.0, 0.4983], ["Si", 0.3333, 0.3333, 0.4983], ["Si", 0.5, 0.6667, 0.4983], ["Si", 0.5, 0.1667, 0.4983], ["Si", 0.6667, 0.5, 0.4983], ["Si", 0.8333, 0.8333, 0.4983], ["Si", 0.6667, 1.0, 0.4983], ["Si", 0.8333, 0.3333, 0.4983], ["Si", 0.0, 0.6667, 0.4983], ["Si", 0.0, 0.1667, 0.4983], ["C", 0.1667, 0.6667, 0.4842], ["C", 0.3333, 0.0, 0.4842], ["C", 0.1667, 0.1667, 0.4842], ["C", 0.3333, 0.5, 0.4842], ["C", 0.5, 0.8333, 0.4842], ["C", 0.5, 0.3333, 0.4842], ["C", 0.6667, 0.6667, 0.4842], ["C", 0.8333, 0.0, 0.4842], ["C", 0.6667, 0.1667, 0.4842], ["C", 0.8333, 0.5, 0.4842], ["C", 0.0, 0.8333, 0.4842], ["C", 0.0, 0.3333, 0.4842], ["Si", 0.1667, 0.6667, 0.4422], ["Si", 0.3333, 0.0, 0.4422], ["Si", 0.1667, 0.1667, 0.4422], ["Si", 0.3333, 0.5, 0.4422], ["Si", 0.5, 0.8333, 0.4422], ["Si", 0.5, 0.3333, 0.4422], ["Si", 0.6667, 0.6667, 0.4422], ["Si", 0.8333, 0.0, 0.4422], ["Si", 0.6667, 0.1667, 0.4422], ["Si", 0.8333, 0.5, 0.4422], ["Si", 0.0, 0.8333, 0.4422], ["Si", 0.0, 0.3333, 0.4422], ["C", 1.0, 0.5, 0.4283], ["C", 0.1667, 0.8333, 0.4283], ["C", 0.0, 0.0, 0.4283], ["C", 0.1667, 0.3333, 0.4283], ["C", 0.3333, 0.6667, 0.4283], ["C", 0.3333, 0.1667, 0.4283], ["C", 0.5, 0.5, 0.4283], ["C", 0.6667, 0.8333, 0.4283], ["C", 0.5, 1.0, 0.4283], ["C", 0.6667, 0.3333, 0.4283], ["C", 0.8333, 0.6667, 0.4283], ["C", 0.8333, 0.1667, 0.4283], ["Si", 1.0, 0.5, 0.3861], ["Si", 0.1667, 0.8333, 0.3861], ["Si", 0.0, 0.0, 0.3861], ["Si", 0.1667, 0.3333, 0.3861], ["Si", 0.3333, 0.6667, 0.3861], ["Si", 0.3333, 0.1667, 0.3861], ["Si", 0.5, 0.5, 0.3861], ["Si", 0.6667, 0.8333, 0.3861], ["Si", 0.5, 1.0, 0.3861], ["Si", 0.6667, 0.3333, 0.3861], ["Si", 0.8333, 0.6667, 0.3861], ["Si", 0.8333, 0.1667, 0.3861], ["C", 0.1667, 0.6667, 0.3721], ["C", 0.3333, 0.0, 0.3721], ["C", 0.1667, 0.1667, 0.3721], ["C", 0.3333, 0.5, 0.3721], ["C", 0.5, 0.8333, 0.3721], ["C", 0.5, 0.3333, 0.3721], ["C", 0.6667, 0.6667, 0.3721], ["C", 0.8333, 0.0, 0.3721], ["C", 0.6667, 0.1667, 0.3721], ["C", 0.8333, 0.5, 0.3721], ["C", 0.0, 0.8333, 0.3721], ["C", 0.0, 0.3333, 0.3721], ["H", 0.1667, 0.6667, 0.3482], ["H", 0.3333, 0.0, 0.3482], ["H", 0.1667, 0.1667, 0.3482], ["H", 0.3333, 0.5, 0.3482], ["H", 0.5, 0.8333, 0.3482], ["H", 0.5, 0.3333, 0.3482], ["H", 0.6667, 0.6667, 0.3482], ["H", 0.8333, 0.0, 0.3482], ["H", 0.6667, 0.1667, 0.3482], ["H", 0.8333, 0.5, 0.3482], ["H", 0.0, 0.8333, 0.3482], ["H", 0.0, 0.3333, 0.3482], ["Si", 0.9993, 0.5011, 0.9995], ["Si", 0.1663, 0.8324, 0.0002], ["Si", 0.0037, 0.0023, 0.9993], ["Si", 0.1671, 0.3359, 0.0014], ["Si", 0.3351, 0.6683, 0.0026], ["Si", 0.336, 0.1651, 0.0002], ["Si", 0.4951, 0.4944, 0.9988], ["Si", 0.6714, 0.8355, 0.0003], ["Si", 0.5031, 0.0008, 0.0005], ["Si", 0.6661, 0.3349, 0.9968], ["Si", 0.8345, 0.6688, 0.9994], ["Si", 0.8342, 0.1669, 0.0009], ["C", 0.1664, 0.6664, 0.014], ["C", 0.3347, 0.9985, 0.0139], ["C", 0.1697, 0.168, 0.0137], ["C", 0.3342, 0.5005, 0.0145], ["C", 0.5035, 0.8355, 0.0144], ["C", 0.5008, 0.3328, 0.0131], ["C", 0.6637, 0.6632, 0.013], ["C", 0.8369, 0.0015, 0.0145], ["C", 0.6675, 0.1691, 0.0131], ["C", 0.8322, 0.5004, 0.0129], ["C", 0.0012, 0.8351, 0.014], ["C", 0.0, 0.3352, 0.0145], ["Si", 0.1659, 0.6663, 0.0561], ["Si", 0.3335, 0.9996, 0.056], ["Si", 0.1668, 0.1663, 0.0559], ["Si", 0.3337, 0.4998, 0.0564], ["Si", 0.5011, 0.8341, 0.0563], ["Si", 0.5007, 0.3336, 0.0555], ["Si", 0.6656, 0.6653, 0.0555], ["Si", 0.8344, 0.0002, 0.0561], ["Si", 0.6669, 0.1676, 0.0556], ["Si", 0.8325, 0.4996, 0.0553], ["Si", 0.0, 0.8338, 0.0559], ["Si", 0.9997, 0.3338, 0.0562], ["C", 0.1667, 0.5, 0.07], ["C", 0.3333, 0.8333, 0.07], ["C", 0.1667, 1.0, 0.07], ["C", 0.3333, 0.3333, 0.07], ["C", 0.5, 0.6667, 0.07], ["C", 0.5, 0.1667, 0.07], ["C", 0.6667, 0.5, 0.07], ["C", 0.8333, 0.8333, 0.07], ["C", 0.6667, 1.0, 0.07], ["C", 0.8333, 0.3333, 0.07], ["C", 0.0, 0.6667, 0.07], ["C", 0.0, 0.1667, 0.07], ["Si", 0.1667, 0.5, 0.1122], ["Si", 0.3333, 0.8333, 0.1122], ["Si", 0.1667, 1.0, 0.1122], ["Si", 0.3333, 0.3333, 0.1122], ["Si", 0.5, 0.6667, 0.1122], ["Si", 0.5, 0.1667, 0.1122], ["Si", 0.6667, 0.5, 0.1122], ["Si", 0.8333, 0.8333, 0.1122], ["Si", 0.6667, 1.0, 0.1122], ["Si", 0.8333, 0.3333, 0.1122], ["Si", 0.0, 0.6667, 0.1122], ["Si", 0.0, 0.1667, 0.1122], ["C", 0.1667, 0.6667, 0.1262], ["C", 0.3333, 0.0, 0.1262], ["C", 0.1667, 0.1667, 0.1262], ["C", 0.3333, 0.5, 0.1262], ["C", 0.5, 0.8333, 0.1262], ["C", 0.5, 0.3333, 0.1262], ["C", 0.6667, 0.6667, 0.1262], ["C", 0.8333, 0.0, 0.1262], ["C", 0.6667, 0.1667, 0.1262], ["C", 0.8333, 0.5, 0.1262], ["C", 0.0, 0.8333, 0.1262], ["C", 0.0, 0.3333, 0.1262], ["Si", 0.1667, 0.6667, 0.1683], ["Si", 0.3333, 0.0, 0.1683], ["Si", 0.1667, 0.1667, 0.1683], ["Si", 0.3333, 0.5, 0.1683], ["Si", 0.5, 0.8333, 0.1683], ["Si", 0.5, 0.3333, 0.1683], ["Si", 0.6667, 0.6667, 0.1683], ["Si", 0.8333, 0.0, 0.1683], ["Si", 0.6667, 0.1667, 0.1683], ["Si", 0.8333, 0.5, 0.1683], ["Si", 0.0, 0.8333, 0.1683], ["Si", 0.0, 0.3333, 0.1683], ["C", 1.0, 0.5, 0.1822], ["C", 0.1667, 0.8333, 0.1822], ["C", 0.0, 0.0, 0.1822], ["C", 0.1667, 0.3333, 0.1822], ["C", 0.3333, 0.6667, 0.1822], ["C", 0.3333, 0.1667, 0.1822], ["C", 0.5, 0.5, 0.1822], ["C", 0.6667, 0.8333, 0.1822], ["C", 0.5, 1.0, 0.1822], ["C", 0.6667, 0.3333, 0.1822], ["C", 0.8333, 0.6667, 0.1822], ["C", 0.8333, 0.1667, 0.1822], ["Si", 1.0, 0.5, 0.2244], ["Si", 0.1667, 0.8333, 0.2244], ["Si", 0.0, 0.0, 0.2244], ["Si", 0.1667, 0.3333, 0.2244], ["Si", 0.3333, 0.6667, 0.2244], ["Si", 0.3333, 0.1667, 0.2244], ["Si", 0.5, 0.5, 0.2244], ["Si", 0.6667, 0.8333, 0.2244], ["Si", 0.5, 1.0, 0.2244], ["Si", 0.6667, 0.3333, 0.2244], ["Si", 0.8333, 0.6667, 0.2244], ["Si", 0.8333, 0.1667, 0.2244], ["C", 0.1667, 0.6667, 0.2384], ["C", 0.3333, 0.0, 0.2384], ["C", 0.1667, 0.1667, 0.2384], ["C", 0.3333, 0.5, 0.2384], ["C", 0.5, 0.8333, 0.2384], ["C", 0.5, 0.3333, 0.2384], ["C", 0.6667, 0.6667, 0.2384], ["C", 0.8333, 0.0, 0.2384], ["C", 0.6667, 0.1667, 0.2384], ["C", 0.8333, 0.5, 0.2384], ["C", 0.0, 0.8333, 0.2384], ["C", 0.0, 0.3333, 0.2384], ["H", 0.1667, 0.6667, 0.2622], ["H", 0.3333, 0.0, 0.2622], ["H", 0.1667, 0.1667, 0.2622], ["H", 0.3333, 0.5, 0.2622], ["H", 0.5, 0.8333, 0.2622], ["H", 0.5, 0.3333, 0.2622], ["H", 0.6667, 0.6667, 0.2622], ["H", 0.8333, 0.0, 0.2622], ["H", 0.6667, 0.1667, 0.2622], ["H", 0.8333, 0.5, 0.2622], ["H", 0.0, 0.8333, 0.2622], ["H", 0.0, 0.3333, 0.2622], ["O", 0.9537, 0.5838, 0.9116], ["Al", 0.5359, 0.1465, 0.7644], ["O", 0.463, 0.2293, 0.7396], ["Al", 0.4376, 0.7286, 0.7257], ["Al", 0.1598, 0.8992, 0.8747], ["Al", 0.4926, 0.6918, 0.8342], ["Al", 0.7662, 0.8874, 0.7268], ["O", 0.6112, 0.0909, 0.8504], ["O", 0.2153, 0.7107, 0.7951], ["O", 0.1033, 0.7071, 0.6992], ["Al", 0.3, 0.4197, 0.8285], ["O", 0.9712, 0.5264, 0.753], ["O", 0.343, 0.707, 0.8518], ["O", 0.7396, 0.4889, 0.8608], ["O", 0.8367, 0.3094, 0.8059], ["Al", 0.9163, 0.5526, 0.8714], ["Al", 0.9601, 0.3413, 0.6746], ["Al", 0.3542, 0.5378, 0.942], ["N", 0.1274, 0.0139, 0.8497], ["O", 0.3411, 0.1558, 0.9635], ["Al", 0.6939, 0.97, 0.8523], ["N", 0.0088, 0.0125, 0.9591], ["O", 0.2592, 0.474, 0.9101], ["Al", 0.8961, 0.2474, 0.8893], ["O", 0.4648, 0.6399, 0.6955], ["O", 0.643, 0.4598, 0.7016], ["O", 0.449, 0.2394, 0.8544], ["O", 0.8458, 0.1699, 0.9645], ["O", 0.7181, 0.9372, 0.6939], ["O", 0.5116, 0.1995, 0.801], ["Al", 0.3424, 0.4931, 0.6713], ["O", 0.9755, 0.0021, 0.6489], ["O", 0.9769, 0.1953, 0.697], ["Al", 0.8333, 0.8329, 0.9458], ["Al", 0.8709, 0.0518, 0.6712], ["O", 0.3438, 0.9449, 0.8715], ["O", 0.9948, 0.5085, 0.9629], ["O", 0.0099, 0.1781, 0.8113], ["O", 0.1431, 0.116, 0.7531], ["O", 0.6284, 0.0538, 0.7857], ["Al", 0.1002, 0.5843, 0.7263], ["Al", 0.6792, 0.9229, 0.7805], ["Al", 0.4742, 0.3211, 0.934], ["O", 0.183, 0.3008, 0.8585], ["Al", 0.1157, 0.7323, 0.9303], ["N", 0.659, 0.3312, 0.9577], ["O", 0.5514, 0.1446, 0.6964], ["O", 0.6892, 0.8453, 0.9643], ["Al", 0.2009, 0.3058, 0.8979], ["Al", 0.1263, 0.2261, 0.781], ["Al", 0.4896, 0.1199, 0.8754], ["O", 0.2783, 0.3304, 0.7076], ["O", 0.1151, 0.4685, 0.6989], ["O", 0.6481, 0.8209, 0.645], ["O", 0.1692, 0.8204, 0.6466], ["Al", 0.9636, 0.3058, 0.8315], ["N", 0.332, 0.6649, 0.6503], ["N", 0.8325, 0.1792, 0.6488], ["O", 0.1663, 0.8372, 0.9639], ["Al", 0.0651, 0.8638, 0.8227], ["Al", 0.1157, 0.32, 0.7203], ["O", 0.9508, 0.4011, 0.8651], ["O", 0.4207, 0.8494, 0.7], ["Al", 0.3391, 0.1512, 0.8204], ["O", 0.246, 0.9707, 0.8039], ["O", 0.7917, 0.791, 0.9091], ["O", 0.8411, 0.6869, 0.9633], ["Al", 0.1667, 0.6721, 0.6641], ["O", 0.2852, 0.276, 0.8047], ["Al", 0.0396, 0.1179, 0.8467], ["Al", 0.4603, 0.8326, 0.9402], ["Al", 0.1787, 0.6545, 0.8332], ["Al", 0.6594, 0.3185, 0.716], ["O", 0.1068, 0.8416, 0.7508], ["O", 0.1312, 0.4688, 0.8203], ["O", 0.7903, 0.2722, 0.9156], ["O", 0.4608, 0.4668, 0.9614], ["O", 0.7166, 0.2715, 0.75], ["O", 0.5097, 0.1961, 0.9109], ["Al", 0.6558, 0.4884, 0.6648], ["Al", 0.6165, 0.1464, 0.9341], ["O", 0.2725, 0.6434, 0.7446], ["Al", 0.1854, 0.0434, 0.9394], ["O", 0.4023, 0.9665, 0.7509], ["O", 0.5512, 0.9715, 0.9097], ["O", 0.6449, 0.3241, 0.6453], ["O", 0.5131, 0.9958, 0.9631], ["Al", 0.9901, 0.9225, 0.7611], ["O", 0.5444, 0.4789, 0.9034], ["O", 0.1253, 0.8955, 0.913], ["O", 0.4918, 0.4841, 0.6479], ["O", 0.2723, 0.2118, 0.917], ["O", 0.0155, 0.2137, 0.9108], ["O", 0.8019, 0.633, 0.6471], ["O", 0.8466, 0.9798, 0.761], ["O", 0.3468, 0.6721, 0.9661], ["Al", 0.004, 0.1849, 0.9491], ["O", 0.9196, 0.8614, 0.7212], ["O", 0.945, 0.8482, 0.7962], ["O", 0.244, 0.0184, 0.7049], ["N", 0.0639, 0.7203, 0.8508], ["O", 0.1873, 0.358, 0.6489], ["O", 0.4952, 0.7001, 0.9239], ["O", 0.1613, 0.3375, 0.9647], ["Al", 0.4042, 0.8207, 0.8851], ["O", 0.5313, 0.0047, 0.6472], ["Al", 0.6534, 0.1765, 0.8149], ["Al", 0.5154, 0.8113, 0.67], ["Al", 0.5593, 0.4285, 0.8657], ["Al", 0.2488, 0.865, 0.7741], ["O", 0.2868, 0.7609, 0.9173], ["Al", 0.613, 0.6821, 0.9006], ["Al", 0.0783, 0.8508, 0.7123], ["O", 0.3792, 0.5772, 0.8022], ["O", 0.6411, 0.8557, 0.8177], ["Al", 0.8438, 0.436, 0.938], ["O", 0.4762, 0.5199, 0.8471], ["O", 0.8048, 0.3295, 0.6912], ["O", 0.5944, 0.8059, 0.7481], ["Al", 0.4007, 0.997, 0.7111], ["Al", 0.6692, 0.1829, 0.666], ["N", 0.8729, 0.122, 0.8585], ["Al", 0.2199, 0.55, 0.7811], ["Al", 0.8932, 0.3537, 0.7669], ["O", 0.0173, 0.5034, 0.6476], ["N", 0.0894, 0.3565, 0.7607], ["Al", 0.2939, 0.1883, 0.7255], ["O", 0.5869, 0.7963, 0.8705]]}, "definitions": "The barrier for holes is the channel's valence edge less the insulator's, and that for electrons is the insulator's conduction edge less the channel's. By our own rule, the glass's valence edge passes over one filled level for every 20 anions, which in oxides usually puts it 0.2 to 0.7 eV under the highest, and with nitrogen can put it further. Its conduction edge passes over up to as many empty levels that are spread over fewer than ten atoms.", "run_times": ["r²SCAN and HSE06 on the channel's crystal (8 atoms): 8 s on 16 vCPUs (Intel Xeon).", "melt, quench and vibrations of the glass with PET-MAD, 6 runs (124 atoms): 1,336 to 3,092 s each on 4 vCPUs (AMD EPYC, Intel Xeon).", "r²SCAN relaxation of the glass in the DFT code, 6 runs (124 atoms): 96 to 401 s each on 16 vCPUs (AMD EPYC, Intel Xeon).", "levels of the glass in the DFT code, once with HSE06 and twice with dielectric-dependent PBE0, 6 runs (124 atoms): 102 to 258 s each on 16 vCPUs (AMD EPYC, Intel Xeon).", "melt and quench of the insulator on the channel with PET-MAD, 10 runs (296 atoms): 964 to 4,364 s each on 16 vCPUs (AMD EPYC, Intel Xeon).", "r²SCAN relaxation of the stack in the DFT code, 10 runs (392 atoms): 112 to 339 s each on 16 vCPUs (AMD EPYC, Intel Xeon)."]}